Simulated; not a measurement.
{"formula": "Mg3B7O13F", "space_group": "R3c", "property": "relaxed structure and formation energy", "method": {"name": "r²SCAN", "program": "dft", "known_error": "On oxides and halides in our tests, it missed measured formation enthalpies by 0.07 eV per atom and volumes by 1% on average. Its competing phases and elements may have used any of our builds. Put on one zero, their energies agreed within 0.13 meV per atom in nine of ten, but about one magnetic run in fifty ended in another state."}, "notes": ["A learned potential took the relaxation's first steps, and DFT finished it. No distortion of lower symmetry was looked for, except any that an order of spins or orbitals brings, so the crystal may be unstable against one.", "The hull is built from a list of measured and predicted phases of these elements, in the same method. Most of those were relaxed by a learned potential and then loosely by DFT, which in a few left the potential's cell as it was.", "A label such as B1 counts that element's sites, in the structure's order.", "Our list of phases has no other structure of this formula, so none was compared.", "The gap in r²SCAN is typically 20 to 30% too narrow, by our tests."], "structure": {"cell": {"a": 8.46, "c": 21.13}, "sites": [["Mg", "18b", 0.059, 0.529, 0], ["B", "6a", 0, 0, 0.1122], ["B", "18b", 0.0055, 0.4996, 0.2591], ["B", "18b", 0.1009, 0.2053, 0.4807], ["O", "6a", 0, 0, 0.4975], ["O", "18b", 0.0226, 0.4389, 0.6971], ["O", "18b", 0.0272, 0.2268, 0.9219], ["O", "18b", 0.0679, 0.3719, 0.1391], ["O", "18b", 0.1642, 0.0055, 0.6146], ["F", "6a", 0, 0, 0.3064]], "relaxed_in": "r²SCAN", "before_relaxation": {"source": "a guess, made by putting other elements into another crystal's structure, and relaxing or resizing it with learned potentials", "space_group": "R3c", "cell": {"a": 8.497, "c": 21.147}, "sites": [["Mg", "18b", 0.0587, 0.5287, 0], ["B", "6a", 0, 0, 0.1116], ["B", "18b", 0.0056, 0.5004, 0.2585], ["B", "18b", 0.1015, 0.2052, 0.4798], ["O", "6a", 0, 0, 0.4964], ["O", "18b", 0.0238, 0.4396, 0.6965], ["O", "18b", 0.0261, 0.2268, 0.9213], ["O", "18b", 0.0674, 0.3732, 0.138], ["O", "18b", 0.1626, 0.0034, 0.6147], ["F", "6a", 0, 0, 0.3079]]}}, "values": {"formation_energy_eV_per_atom": -2.801, "energy_above_hull_meV_per_atom": 0, "cohesive_energy_eV_per_atom": 6.4, "band_gap_eV": 5.85, "gap_is_direct": true, "least_direct_gap_eV": 5.85, "density_g_per_cm3": 2.86, "volume_Å3_per_atom": 9.09, "magnetic_order": "none", "dimensions_of_bonding": 3, "is_polar": true, "nearest_neighbours_Å": {"B–O": 1.37, "Mg–O": 2.04, "Mg–F": 2.09}, "neighbours": {"Mg": "4 O (1 at 2.04, 2 at 2.06 and 1 at 2.10 Å) and 1 F at 2.09 Å", "B1": "3 O at 1.37 Å", "B2 and B3": "4 O at 1.44 to 1.55 Å", "O1": "3 B at 1.55 Å", "O2, O3, O4 and O5": "2 B at 1.37 to 1.49 Å (114 to 120° apart) and 1 Mg at 2.04 to 2.10 Å", "F": "3 Mg at 2.09 Å"}, "shortest_distances_of_other_pairs_Å": {"Mg–Mg": 3.48}, "lowest_mixture_of_other_formulas": [{"formula": "MgB4O7", "space_group": "Pbca", "share_of_atoms": 0.778, "formation_energy_eV_per_atom": -2.694, "structure_is_from": "the Materials Project"}, {"formula": "Mg3(BO3)F3", "space_group": "P6_3/m", "share_of_atoms": 0.139, "formation_energy_eV_per_atom": -3.343, "structure_is_from": "the Materials Project"}, {"formula": "Mg2B2O5", "space_group": "P2_1/c", "share_of_atoms": 0.083, "formation_energy_eV_per_atom": -2.85, "structure_is_from": "the Materials Project"}], "energy_above_that_mixture_meV_per_atom": -4}, "notes_on_the_results": {"notes": ["Through its 4 O and 1 F, Mg shares corners with 2 Mg (Mg–F–Mg 113°) and 8 B. Through its 3 O, B1 shares corners with 3 Mg and 3 B (B–O–B 117°). Through its 4 O, B2 shares corners with 4 Mg and 4 B (B–O–B 114 to 120°). Through its 4 O, B3 shares corners with 3 Mg and 5 B (B–O–B 114 to 120°).", "The formation energy is relative to hcp Mg, α-rhombohedral B, O₂ molecules and F₂ molecules.", "The relaxed crystal is itself among the listed phases, one built by analogy with a form of Mg₃B₇O₁₃Br.", "No moments survive from a start with parallel spins.", "The band gap is direct, at Γ."]}, "run_times": {"relaxation_and_ground_state": ["The learned potential PET-MAD, first guess at the structure, which DFT may not use (48 atoms): 13 s on 4 vCPUs (Intel Xeon).", "r²SCAN single point, 2 runs (48 atoms): 16 s (3×3×3 k-mesh, spin-polarised) and 17 s (108 k-points) on 16 vCPUs (AMD EPYC).", "r²SCAN relaxation (48 atoms, 3×3×3 k-mesh, 5 steps): 16 s on 16 vCPUs (AMD EPYC).", "r²SCAN single point with band energies (48 atoms, 3×3×3 k-mesh, bands at 35 k-points): 21 s on 16 vCPUs (AMD EPYC).", "r²SCAN single point with band energies (48 atoms, 3×3×3 k-mesh, bands at 3 k-points): 27 s on 4 vCPUs (AMD EPYC).", "Together these used 21 vCPU-minutes."]}}